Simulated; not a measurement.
{"formula": "HgZnTe2", "space_group": "Cm", "property": "large polarons", "method": {"name": "r²SCAN+rVV10, by Fröhlich's model and Feynman's solution of it, from the band masses, the Born charges and the vibrations at Γ, with the response to a field in r²SCAN", "program": "dft", "known_error": "In our tests on six simple semiconductors and halides, the electrons' coupling lay within 20% of the value that follows from measurements in five (listed by Devreese, arXiv:cond-mat/0004497) and was half of it in CuCl (whose measured phonon we took from memory), and holes, edges of d or f bands and compounds of Pb, Bi or Po weren't tested."}, "notes": ["Spin–orbit coupling is left out. Where an edge is made of the levels of Hg or Te, other than s levels, it can change that carrier's mass severalfold, and the other values change with the mass.", "Masses are in electron masses, at the polar phonons' energy from each band edge, and α is the Fröhlich coupling. The model leaves out short-range forces, which can trap a carrier whatever its α.", "The remaining notes are on the crystal's structure and ground state.", "The ground state's two gaps alone don't show whether spin–orbit coupling has inverted the bands.", "Without spin–orbit coupling, a narrow gap in r²SCAN+rVV10 of a compound of Sb, Te, Hg or Tl can be too wide as well as too narrow.", "With spin–orbit coupling a gap in r²SCAN+rVV10 is usually too narrow, unless the bands are inverted, so it needn't be nearer the real one than the gap without."], "caution": "Some of these results are doubtful; see the notes after them.", "structure": {"cell": {"a": 14.747, "b": 4.436, "c": 7.739, "beta": 99.67}, "sites": [["Hg", "2a", 0, 0, 0], ["Hg", "2a", 0.2449, 0, 0.7335], ["Zn", "2a", 0.4938, 0, 0.4837], ["Zn", "2a", 0.7486, 0, 0.2426], ["Te", "2a", 0.194, 0, 0.0683], ["Te", "2a", 0.4384, 0, 0.7892], ["Te", "2a", 0.6747, 0, 0.5302], ["Te", "2a", 0.9301, 0, 0.3169]], "relaxed_in": "r²SCAN+rVV10", "starting_structure": "a calculated one from the Alexandria database"}, "values": {"electron_frohlich_coupling": null, "electron_polaron_binding_meV": null, "electron_polaron_mass_m_e": null, "hole_frohlich_coupling": null, "hole_polaron_binding_meV": null, "hole_polaron_mass_m_e": null, "mean_longitudinal_polar_phonon_meV": null}, "ground_state": {"method": "r²SCAN+rVV10", "program": "dft", "energy_above_hull_meV_per_atom": 8, "magnetic_order": "none"}, "notes_on_the_results": {"notes": ["A polar vibration is so soft that the coupling depends on small errors in the forces. The lowest polar one lies at 18 cm⁻¹, and its kinetic energy is 74% Hg and 26% Te. Adding (2.5 meV)² to the square of each vibration's energy changes the coupling by more than our limit of 8%.", "ε∞ is 10.43 and ε₀ is 15.6, and 1/ε∞ − 1/ε₀, as a mean over directions, is 0.0319. The longitudinal polar modes that screen most lie between 5 and 24 meV. One mean stands for them only roughly. Of all this, only ε∞ counts as a value.", "Electrons, at Γ: the conductivity mass is 0.047, and α uses ⟨√m⟩² = 0.047. Summed over the polar modes, α is 0.22, and with a mean phonon of 15 meV the length √(ħ/2mω) is 73.3 Å. The polaron is bound by 3.3 meV, and its mass is 0.049. None of these numbers for the electrons counts as a value, since they rest on that soft vibration.", "Holes, at Γ: the conductivity mass is 0.17, and α uses ⟨√m⟩² = 0.27. Summed over the polar modes, α is 0.50, and with a mean phonon of 15 meV the length √(ħ/2mω) is 30.6 Å. The polaron is bound by 7.8 meV, and its mass is 0.21. With the band's anisotropy, the coupling is taken to add to the polaron's mass as α = 1.10 would in a round band. By direction and band, the masses run from about 0.042 to 2.0 or more, so one mass stands for them only roughly. None of these numbers for the holes counts as a value, since they rest on that soft vibration.", "The lowest vibration at Γ, at 18 cm⁻¹, is too near zero to tell whether the crystal would distort.", "With so narrow a calculated gap, ε∞ and a light band's mass can be far off, and the polarons' values with them."]}, "run_times": {"this_property": ["r²SCAN+rVV10 finite-difference Γ-point phonons with their ground state (8 atoms, 160 k-points): 2.0 min on 16 vCPUs (AMD EPYC).", "r²SCAN DFPT permittivity and Born charges with their ground state (8 atoms, 160 k-points, further k-points of its own for the field's response): 2.3 min on 16 vCPUs (AMD EPYC).", "r²SCAN+rVV10 single point with band energies (8 atoms, 96 k-points, bands at 105 k-points): 15 s on 16 vCPUs (AMD EPYC).", "Together these used 72 vCPU-minutes."]}}